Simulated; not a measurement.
{"formula": "ScMgPt2Ga4", "space_group": "Amm2", "property": "surface energy and work function", "of": {"face": "(1 0 0)", "terminations": ["Ga, with MgPt at 1.37 Å beneath it as cut", "Ga, with ScPt at 1.38 Å beneath it as cut"]}, "method": {"name": "r²SCAN on a slab", "program": "our DFT code", "known_error": "In our r²SCAN tests, work functions were 0.2 eV too low on average and up to 0.7 (37 faces of 16 crystals), and five elements' mean surface energies within 21% of measurement; compounds' are untested."}, "notes": ["The surface stress is rough: in our test on one face of a metal, it went from 0.8 to 1.9 N/m with the mesh and the thickness.", "The slab's two sides differ, so its energy and stress are their means, and any pair of numbers is in the order of the terminations.", "The slab is bare and stoichiometric. A learned potential (PET-OMat) chose its cut and starting positions, from which r²SCAN relaxed it, with its middle held. A reconstruction may have been missed, and no other thickness was tried.", "The values leave out spin–orbit coupling."], "values": {"mean_surface_energy_J_per_m2": 1.32, "work_function_eV": [4.35, 4.33], "mean_tensile_surface_stress_averaged_over_directions_N_per_m": 1.8, "outer_atoms_move_out_from_slab_middle_A": [{"Ga": -0.09}, {"Ga": -0.12}]}, "structure": {"cell": {"a": 6.84, "b": 4.135, "c": 9.582}, "sites": [["Sc", "2a", 0, 0, 0], ["Mg", "2b", 0.5, 0, 0.1566], ["Pt", "2a", 0, 0, 0.2863], ["Pt", "2b", 0.5, 0, 0.8711], ["Ga", "4c", 0.2012, 0, 0.71], ["Ga", "4c", 0.2997, 0, 0.445]], "relaxed_in": "r²SCAN", "starting_structure": "a calculated one from the Open Quantum Materials Database", "slab": {"atoms": 16, "thickness_A": 13.7, "surface_cell": {"a": 4.14, "b": 5.22, "gamma": 66.7}}}, "ground_state": {"method": "r²SCAN", "program": "our DFT code", "energy_above_hull_meV_per_atom": 12, "magnetic_order": "none"}, "repeats": [{"of": "a slab", "report": ["VASP repeated this slab, with its atoms where our DFT code left them. Its figures, with our DFT code's in brackets, are: surface energy 1.32 J/m² (1.32 J/m²); surface stress 1.8 N/m (1.8 N/m); work function 4.33 and 4.31 eV (4.35 and 4.33 eV).", "Its runs were for 2 slabs together."]}], "notes_on_the_results": {"notes": ["The cut breaks 10.1 Mg–Ga (2.95 Å), 10.1 Pt–Ga (2.55 to 2.56 Å), 10.1 Sc–Ga (2.96 Å) and 5.0 Ga–Ga (2.63 Å) bonds per nm², for the two new faces together.", "Another cut of this face gives 1.45 J/m², as the mean of its two sides.", "Another cut of this face gives 1.46 J/m²."]}, "run_times": {"this_property": ["The learned potential PET-OMat, first guess at the structure, which DFT may not use (8 atoms): 10 s on 4 vCPUs (Intel Xeon).", "The learned potential PET-OMat, screening and relaxations of candidate slabs, 4 runs (at most 112 atoms): from 38 s (1 face) to 4.6 min (13 faces) on 16 vCPUs, summing to 6.9 min.", "Our DFT code, r²SCAN relaxation in a fixed cell, 6 runs (cell with vacuum): from 24 s (16 atoms, 81 k-points, 5 steps) to 3.1 min (48 atoms, 25 k-points, 6 steps) on 16 vCPUs, summing to 8.0 min.", "Our DFT code, r²SCAN single point, 11 runs: from 13 s (8 atoms, 1,960 k-points) to 1.7 min (32 atoms, 77 k-points, cell with vacuum) on 16 vCPUs, summing to 9.7 min.", "Together these used 6.6 vCPU-hours.", "These runs were for 6 cuts of its faces together."]}}